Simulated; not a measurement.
{"formula": "BP", "space_group": "F-43m", "property": "point defect", "of": {"defect": "Si on P's site"}, "method": {"name": "HSE06 supercell at one k-point, with the atoms relaxed from where r²SCAN left them after a search in PBEsol, and corrected for its size, with r²SCAN's changes of energy in a larger supercell of 128 atoms", "program": "VASP 6.6.1, with our DFT code for the band gap and the permittivities, and pydefect 0.10.1 for the correction", "known_error": "Only two deep acceptors' levels were checked, which were 0.06 and 0.13 eV deeper than measured; those tests had no larger supercell and no relaxation in the hybrid."}, "notes": ["Charges from +1 to −1 were calculated, in a supercell of 54 atoms whose images lie 9.6 Å apart. There, at one mean-value k-point, away from Γ, VASP relaxed six defect structures with PBEsol, and then, with r²SCAN, the best at each charge that the defect held. A relaxation stops, often at its first step in the second functional, once it is predicted to gain under 4 meV more in the first or 8 meV in the second, and that gain is counted. One that runs out of steps may have up to 50 meV left. The size correction (after Kumagai and Oba) uses a static permittivity of 8.8.", "The remaining notes are on the crystal's structure and ground state.", "The gap in r²SCAN is typically 20 to 30% too narrow, by our tests."], "values": {}, "structure": {"cell": {"a": 4.537}, "sites": [["B", "4a", 0, 0, 0], ["P", "4c", 0.25, 0.25, 0.25]], "relaxed_in": "r²SCAN", "starting_structure": "a measured one from the Crystallography Open Database"}, "ground_state": {"method": "r²SCAN", "program": "our DFT code", "energy_above_hull_meV_per_atom": 0, "magnetic_order": "none"}, "notes_on_the_results": {"notes": ["VASP then relaxed the perfect cell and three of the defect's structures in HSE06, on the same lattice. The perfect cell's atoms hardly moved. The valence-band top is the perfect cell's highest level, moved by r²SCAN's step from its k-point to the true top, and the gap of 2.0 eV is HSE06's by our DFT code.", "With r²SCAN, VASP also relaxed the states that are stable or nearly so in a larger supercell, of 128 atoms whose images lie 12.8 Å apart, and corrected them likewise. That changed their energies by −0.06 eV at +1, 0.00 eV at 0 and −0.01 eV at −1. HSE06 wasn't run in that cell, and its energies at those charges are given the same changes.", "Its levels in HSE06 aren't settled, since at a charge of +1 and 0 a carrier has a wide orbital, which in so small a cell gains up to 0.2 eV too much by exchange with itself.", "Counting from the valence-band top, the study from r²SCAN's energies, in the same gap, has (0/−1) at 0.21 eV.", "These further numbers aren't settled. By HSE06's own states, at +1, 0 and −1, (+1/0) lies 0.15 eV above the valence-band top, and (0/−1) lies 0.42 eV above the valence-band top. The energy of so spread a hole depends on the cell. At its one k-point, the perfect crystal's highest filled level lies 0.30 eV below the valence-band top, and the hole gains up to 0.21 eV by exchange with itself."]}, "run_times": {"this_property": ["Our DFT code, r²SCAN single point (2 atoms, 7×7×7 k-mesh): 2 s on 4 vCPUs (AMD EPYC).", "Our DFT code, HSE06 single point with band energies (2 atoms, 9×9×9 k-mesh, bands at 3 k-points): 10 s on 16 vCPUs (AMD EPYC).", "Our DFT code, r²SCAN single point with band energies (2 atoms, 9×9×9 k-mesh, bands at 4 k-points): 2 s on 4 vCPUs (AMD EPYC).", "Our DFT code, r²SCAN DFPT Γ-point phonons, permittivity and Born charges with their ground state (2 atoms, 7×7×7 k-mesh, 7×7×7 k-mesh for the density and further k-points of its own for the field's response): 4 s on 4 vCPUs (AMD EPYC).", "pydefect, finite-size charge corrections, 10 runs: 2 to 3 s each on 4 vCPUs, summing to 21 s.", "Its runs, timed or not, include those on the perfect crystal, and the semilocal search for the defect's structures."]}}